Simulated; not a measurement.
{"formula": "GaCrS3", "space_group": "Pnma", "property": "refractive index and optical absorption", "method": {"name": "r²SCAN by independent particles, moved to HSE06's gap, without excitons, local fields, phonons or spin–orbit coupling", "program": "dft", "known_error": "We have no test on magnets, and in our tests on 54 other crystals with direct gaps over 1.2 eV, it missed the refractive index measured below the gap by 3% on average."}, "notes": ["In a magnet one shift for all transitions is crude, and those within an ion's own shell, which colour many such crystals, are missing.", "HSE06 can open a false gap in a magnetic chalcogenide, pnictide or intermetallic compound of V, Cr, Fe, Co or Ni that is really a metal, or make a real gap far too wide: in one of our tests three times the measured one.", "The onsets share the error of HSE06's gap. In our tests on 44 magnetic insulators of 3d metals, HSE06 missed the measured gap, mostly an edge of absorption, by 0.7 eV on average, and was usually too wide.", "Coordinates of k are in the reciprocal axes of the conventional cell.", "The remaining notes are on the crystal's structure and ground state.", "r²SCAN can choose the wrong magnetic order, or give one to a crystal that really has none."], "caution": "The crystal's structure or ground state is in some doubt; see the notes after the results.", "values": {"refractive_index_at_long_wavelengths": 2.51, "electronic_permittivity": 6.3, "refractive_index_at_589_nm": 2.7, "refractive_index_at_589_nm_by_polarisation": {"along a": 2.65, "along b": 2.78, "along c": 2.67}, "birefringence_at_long_wavelengths": 0.101, "birefringence_at_589_nm": 0.13, "abbe_number": 9.1, "onset_of_direct_absorption_at_1_per_μm_eV": 2.97, "onset_above_band_gap_eV": 0.13, "onset_of_direct_absorption_at_10_per_μm_eV": 3.16, "direct_absorption_at_589_nm_per_μm": 0, "efficiency_of_an_ideal_solar_cell_0.5_μm_thick_by_direct_absorption_percent": 4.9}, "structure": {"cell": {"a": 9.783, "b": 3.586, "c": 11.881}, "sites": [["Ga", "4c", 0.2345, 0.25, 0.2042], ["Cr", "4c", 0.404, 0.25, 0.8903], ["S", "4c", 0.2615, 0.25, 0.3932], ["S", "4c", 0.4065, 0.25, 0.683], ["S", "4c", 0.4266, 0.25, 0.0953]], "relaxed_in": "r²SCAN", "starting_structure": "a calculated one from the Open Quantum Materials Database"}, "ground_state": {"method": "r²SCAN", "program": "dft", "energy_above_hull_meV_per_atom": 0, "magnetic_order": "antiferromagnetic"}, "notes_on_the_results": {"notes": ["Every transition is moved up by 0.81 eV, which makes the least direct gap 2.92 eV, as in HSE06. The band gap in HSE06 is 2.84 eV, and without phonons nothing is absorbed between the two.", "The transition across r²SCAN's least direct gap, at a point near k = (0.5, 0.22, 0.01), is weak: its Kane energy 2|p|²/m is 0.07 eV, as a mean over polarisations (0.00 along a, 0.22 along b and 0.00 along c). The first transition at that point whose mean Kane energy is 1 eV or more lies 0.84 eV higher.", "The polarisations' onsets lie close together: their spread, from where one reaches 1 per μm to where all do, is 0.04 eV.", "Up to 10 eV, the mean ε₂, smoothed, has peaks of 6.4 at 4.0 eV, 7.8 at 5.2 eV and 6.1 at 8.7 eV.", "Sunlight (AM1.5G) offers 2.8 mA/cm² above the band gap of 2.84 eV, of which a film 500 nm thick on a mirror, with no reflection at its front, absorbs 2.1 by direct transitions. With only the radiative loss of a perfect absorber with that gap, a film's efficiency would be 4.9%.", "The remaining notes are on the crystal's structure and ground state.", "Without a U, the gap in r²SCAN of a compound with moments on an open d shell can be several times too narrow."]}, "run_times": {"this_property": ["HSE06 single point with band energies (20 atoms, 24 k-points, bands at 9 k-points, spin-polarised): 94 s on 16 vCPUs (AMD EPYC).", "r²SCAN single point with independent-particle optics, 2 runs (20 atoms, 96 k-points, spin-polarised): 52 s (1 k-point for the optics, 53 empty bands) and 11 min (100 empty bands) on 16 vCPUs (AMD EPYC).", "Together these used 3.7 vCPU-hours."]}}